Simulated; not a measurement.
{"formula": "CrPSe3", "space_group": "P2_1/m", "property": "surface energy and band edges", "of": {"face": "(0 0 1)", "termination": "PSe, with 2 Se at 0.21 Å beneath it as cut"}, "method": {"name": "r²SCAN+rVV10 on a slab, with HSE06 for the band edges that are marked so", "program": "dft", "known_error": "Magnets with a gap are untested, and on ten faces of other crystals ionisation energies were on average 0.8 eV too low in r²SCAN and 0.4 eV off in HSE06, and up to 1.7 and 1.1 too low."}, "notes": ["Those differ slightly, which adds to the error of any difference between the runs, and can by itself fail a check.", "The slab was started in the crystal's magnetic order, and no other was tried at the face.", "Layers, chains or molecules can stay where the learned potential left them, with forces under the limit, so the outer atoms' moves are unsure.", "The moments are sizes, for each element's outermost atoms, however deep those lie. Each is within a sphere whose radius is about 0.4 of its atom's shortest bond, so a change in that bond at the face changes the value by that alone.", "The cut breaks no bond between nearest neighbours.", "The slab's atoms weren't shaken in DFT, so any distortion that orders the orbitals at the face may have been missed. In our tests with a U on six faces whose ions have a choice of orbitals, shaking lowered two surface energies, by 12 and 23%.", "The slab is bare and stoichiometric. A learned potential (PET-OMat) chose its cut and starting positions, from which r²SCAN+rVV10 relaxed it, with its middle held. A reconstruction may have been missed.", "The remaining notes are on the crystal's structure and ground state.", "Without a U, the gap in r²SCAN+rVV10 of a compound with moments on an open d shell can be several times too narrow.", "r²SCAN+rVV10 can choose the wrong magnetic order, or give one to a crystal that really has none."], "caution": "The crystal's structure or ground state is in some doubt; see the notes after the results.", "structure": {"cell": {"a": 6.174, "b": 11.258, "c": 6.991, "beta": 112.96}, "sites": [["Cr", "4f", 0.2444, 0.0841, 0.4721], ["P", "2e", 0.6266, 0.25, 0.2246], ["P", "2e", 0.7849, 0.25, 0.5721], ["Se", "2e", 0.0032, 0.25, 0.2186], ["Se", "2e", 0.4976, 0.25, 0.6914], ["Se", "4f", 0.0199, 0.0936, 0.7123], ["Se", "4f", 0.4761, 0.0445, 0.2539]], "relaxed_in": "r²SCAN+rVV10", "starting_structure": "a calculated one from the Materials Project", "slab": {"atoms": 120, "thickness_A": 19.3, "surface_cell": {"a": 11.26, "b": 12.35, "gamma": 90.0}}}, "values": {"surface_energy_J_per_m2": 0.16, "cleavage_energy_meV_per_A2": 19.3, "ionisation_energy_eV": 5.05, "electron_affinity_eV": 4.63, "ionisation_energy_hse06_eV": 5.31, "electron_affinity_hse06_eV": 4.39, "gap_at_face_eV": 0.42, "tensile_surface_stress_averaged_over_directions_N_per_m": 0.0, "outer_atoms_move_out_from_slab_middle_A": {"P": 0.0, "Se": 0.01}, "moment_within_spheres_of_topmost_atoms_μB": {"Cr": 2.86}, "their_moment_within_spheres_in_the_crystal_μB": {"Cr": 2.86}}, "ground_state": {"method": "r²SCAN+rVV10", "program": "dft", "energy_above_hull_meV_per_atom": 26, "magnetic_order": "ferromagnetic", "kind_of_order_is_decided_in_this_method": false}, "notes_on_the_results": {"notes": ["The remaining notes are on the crystal's structure and ground state.", "The crystal's relaxation began in space group C2/m with 10 atoms in the primitive cell, and didn't keep that symmetry.", "The magnetic order is undecided, since an order that lay near or below parallel spins in rougher runs has no final run on this structure.", "The gap depends on the magnetic order: on the k-points of the final runs in r²SCAN+rVV10, an order with opposed spins at +18.7 meV per Cr has a gap about 0.5 eV wider than the given order's."]}, "run_times": {"this_property": ["The learned potential PET-OMat, first guess at the structure, which DFT may not use (40 atoms): 10 s on 4 vCPUs (AMD EPYC).", "The learned potential PET-OMat, screening and relaxations of candidate slabs, 2 runs: 2.5 min (at most 96 atoms, 6 faces) and 4.1 min (at most 149 atoms, 5 faces) on 16 vCPUs (Intel Xeon).", "r²SCAN+rVV10 relaxation in a fixed cell, 2 runs (4 k-points, spin-polarised, cell with vacuum): 1.7 min (120 atoms, 2 steps) and 2.2 min (80 atoms, 7 steps) on 16 vCPUs (AMD EPYC).", "r²SCAN+rVV10 single point, 4 runs (spin-polarised): from 40 s (40 atoms, 54 k-points) to 1.7 min (120 atoms, 9 k-points, cell with vacuum) on 16 vCPUs, summing to 5.0 min.", "r²SCAN+rVV10 single point with band energies, 3 runs (spin-polarised): from 8 s (20 atoms, 18 k-points, bands at 1 k-point) to 12 min (120 atoms, 9 k-points, bands at 12 k-points, cell with vacuum) on 16 vCPUs, summing to 13 min.", "HSE06 single point with band energies (20 atoms, 18 k-points, bands at 5 k-points, spin-polarised): 1.7 min on 16 vCPUs (AMD EPYC).", "PBEsol+U single point, 6 runs (20 atoms, 8 k-points, spin-polarised): 15 to 31 s each on 4 vCPUs, summing to 2.3 min.", "PBEsol+U search for the lowest filling of the orbitals (20 atoms, 8 k-points, spin-polarised, light settings): 12 s on 4 vCPUs (AMD EPYC).", "HSE06 single point with band energies (20 atoms, 18 k-points, bands at 5 k-points, spin-polarised): 12 min on 16 vCPUs (AMD EPYC).", "HSE06 single point (80 atoms, 4 k-points, spin-polarised, cell with vacuum): 22 min on 16 vCPUs (Intel Xeon).", "Together these used 17 vCPU-hours."]}}